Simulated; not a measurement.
{"formula": "Ba6AsP3", "space_group": "R3", "property": "dielectric response", "method": {"name": "r²SCAN perturbation theory for the field, and r²SCAN+rVV10 finite displacements for the vibrations, at 0 K", "program": "dft", "known_error": "In our tests against measurements, in r²SCAN, electronic permittivities of main-group and closed-shell compounds were typically 4% too high (65 crystals), and static ones under 20 were 4% off (85, mostly measured at room temperature)."}, "notes": ["In our tests on crystals that have gaps under 1.5 eV and no Pb or Bi, the electronic permittivity was up to 40% off.", "The indices and the reflectance, at normal incidence, hold well below the gap and above the vibrations, and the polarisability is by Clausius and Mossotti's relation. A single permittivity is a mean over directions, and the single index and the reflectance follow from the mean electronic permittivity. The principal indices are listed lowest first, and the birefringence is their spread.", "Tensors have x along a and y in the plane of a and b, and a Born tensor is that of the atom at its site's listed position, with a row for each direction of the field. An element's sites are numbered in the structure's order.", "The listed frequencies are harmonic, at Γ and transverse, with each degenerate set given once. Stability away from Γ wasn't calculated.", "The static permittivity is for a cell that keeps its shape, so it leaves out any part from a piezoelectric strain."], "caution": "Some of these results are doubtful; see the notes after them.", "values": {"static_permittivity": 13.6, "electronic_permittivity": 6.65, "ionic_permittivity": 6.92, "refractive_index": 2.58, "principal_refractive_indices": [2.522, 2.522, 2.691], "birefringence": 0.169, "reflectance_below_the_gap": 0.195, "electronic_polarisability_Å3_per_formula_unit": 64.5, "static_permittivity_tensor": [[11.8, 0, 0], [0, 11.8, 0], [0, 0, 17.1]], "electronic_permittivity_tensor": [[6.36, 0, 0], [0, 6.36, 0], [0, 0, 7.24]], "born_charges_e": [{"site": "Ba1", "mean": 2.19, "tensor": [[2.05, -0.19, 0.46], [-0.17, 2.19, 0.27], [0.38, 0.23, 2.34]]}, {"site": "Ba2", "mean": 2.17, "tensor": [[2.02, -0.17, 0.47], [-0.16, 2.23, 0.29], [0.37, 0.23, 2.26]]}, {"site": "As", "mean": -3.17, "tensor": [[-3.1, -0.28, 0], [0.28, -3.1, 0], [0, 0, -3.31]]}, {"site": "P1", "mean": -3.32, "tensor": [[-3.23, -0.31, 0], [0.31, -3.23, 0], [0, 0, -3.52]]}, {"site": "P2", "mean": -3.27, "tensor": [[-3.19, 0.31, 0], [-0.31, -3.19, 0], [0, 0, -3.45]]}, {"site": "P3", "mean": -3.31, "tensor": [[-3.21, 0.32, 0], [-0.32, -3.21, 0], [0, 0, -3.51]]}], "infrared_active_frequencies_cm-1": [53, 60, 65, 69, 79, 82, 88, 93, 108, 114, 119, 131, 160, 169, 180, 189, 204, 211], "permittivity_that_each_adds": [0.0, 0.47, 0.19, 0.1, 0.0, 0.0, 0.03, 0.01, 0.02, 0.59, 0.16, 0.95, 1.33, 0.45, 1.16, 1.2, 0.06, 0.2], "other_optical_frequencies_cm-1": [], "highest_polar_longitudinal_frequency_cm-1": 243}, "structure": {"cell": {"a": 8.194, "c": 21.343}, "sites": [["Ba", "9b", 0.0035, 0.7058, 0], ["Ba", "9b", 0.0102, 0.2955, 0.5011], ["As", "3a", 0, 0, 0.1093], ["P", "3a", 0, 0, 0.396], ["P", "3a", 0, 0, 0.6068], ["P", "3a", 0, 0, 0.8975]], "relaxed_in": "r²SCAN+rVV10", "starting_structure": "a calculated one from the Alexandria database"}, "ground_state": {"method": "r²SCAN+rVV10", "program": "dft", "energy_above_hull_meV_per_atom": 70, "magnetic_order": "none"}, "notes_on_the_results": {"notes": ["The least direct gap is only 1.16 eV in r²SCAN+rVV10, whose gaps are usually too narrow, so the electronic permittivity and the figures that grow with it may be too large. In our tests r²SCAN's ε∞ was 7% above measurement in GaAs, but 29% in Cu₂O, whose band edge has d states.", "Of the 6.92 that the ions add to the mean permittivity, 1.33 comes from the vibration at 160 cm⁻¹ (kinetic energy 88% P and 12% Ba), 1.20 from that at 189 cm⁻¹ (90% P) and 1.16 from that at 180 cm⁻¹ (89% P and 10% Ba). The lowest vibration that adds 0.1 or more is at 60 cm⁻¹ (85% Ba and 13% As), and adds 0.47. The polar vibrations' mean frequency, weighted by what each adds and taken over inverse squares, is 123 cm⁻¹.", "The lowest optical vibration's kinetic energy is 100% Ba, and the highest one's 97% P.", "The remaining notes are on the crystal's structure and ground state.", "At its size, the gap in r²SCAN+rVV10 is typically 20 to 40% too narrow, by our tests, and can be under half the real one."]}, "run_times": {"this_property": ["r²SCAN+rVV10 finite-difference Γ-point phonons with their ground state (10 atoms, 4×4×4 k-mesh): 3.0 min on 16 vCPUs (Intel Xeon).", "r²SCAN DFPT permittivity and Born charges with their ground state (10 atoms, 4×4×4 k-mesh, further k-points of its own for the field's response): 38 s on 16 vCPUs (AMD EPYC).", "Together these used 57 vCPU-minutes."]}}